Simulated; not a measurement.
{"step": "Rh(MeCp)(chd)* → Rh(chd)* + (MeCp)*", "covered_by": "O*, 12 in the cell, or 7.6 a nm²", "abbreviations": {"MeCp": "methylcyclopentadienyl, C6H7", "chd": "1,3-cyclohexadiene, C6H8"}, "face": "Rh(111)", "about": "Part of a network of reactions for the thermal atomic layer deposition of Rh on itself. The slab was cut from the crystal at rev-vdW-DF2's lattice (a = 3.811 Å), and is 6.6 Å thick, with its lowest 50% of atoms held. In rev-vdW-DF2's tests of this slab with Cl, CO and an adatom, a finer k-mesh than the energies' moved an energy of adsorption by up to 0.01 eV (0.6%), a wider cell (where the site was the same) by 0.04 eV (2.1%), and more held layers by 0.06 eV (3.0%), where the percentages are of those energies' mean size. The clean slab has no moment in rev-vdW-DF2, but r²SCAN+rVV10 has a magnetic state that is 3 meV an atom lower, which isn't used.", "method": "Plane-wave PAW DFT in our DFT code. rev-vdW-DF2 made the structures and vibrations, from starts that learned potentials proposed, and r²SCAN+rVV10, optB88-vdW and RPBE are single points on those structures. optB88-vdW is close kin to rev-vdW-DF2, so their agreement shows little. RPBE has no dispersion, so it binds large fragments too weakly, to the slab and to each other. A star marks what is adsorbed. Energies are electronic, with no zero-point energy unless they say so. PET-MAD ran with D3 dispersion. The slab is Rh100, with its lowest 50 atoms held, in a cell of 1.57 nm² by 27.5 Å, with a dipole correction. Its k-mesh is 2×2 shifted for structures and 3×3 for energies, which are extrapolated from a Gaussian smearing of 0.2 eV. Each energy had a search for lower electronic states. rev-vdW-DF2's also tested for a magnet, and the other methods have spin only where it found one. In a bond or a structure the slab's atoms are marked (s) and the layer's (l), and z is from the slab's highest atom under the layer alone. Atoms count as bonded within 1.22 times the sum of their covalent radii plus 0.1 Å, and hollows of different stacking aren't told apart. Wavenumbers are with the slab held still, so by the reduced mass the stretch of a bond to one of its atoms is too low, by up to about half where that atom is much the lighter. The layer is held still too, so the stretch of a heavy atom's bond to one of its light atoms can be several times too low. The layer's copies are spectators, and whatever the equation names is added to them. Every structure has that same count, which stay whole on the slab but are arranged anew, and its energy is taken against the layer alone, as its own search arranged it, which needn't be the lowest way. What is added can squeeze the spectators into the rest of a small cell, which can cost more than on a wide face at this coverage. Only a metal atom that is added, bare or in a complex, may bond to spectators, and not if one of its ligands is their like. Any other bond to one counts as another species, and so as another step. Whether such a layer would form, or last at a process's temperature, isn't tested here. Each reactant and product is at its lowest found, in a cell of its own with the whole layer. But Rh(MeCp)(chd)* was sought by landing the free molecule, so a lower form may lie behind a barrier. A path may pass through such a form, and the values still count from the given one.", "the_layer_alone_in_rev-vdW-DF2": {"copies_by_their_bonds": {"O to 3 Rh": 12}}, "search": "The learned potential PET-MAD began 32 scans, tried tops in 128 further arrangements of the spectators, and refined the lowest. DFT tried 3 of its lowest paths, and a lower one may exist. Moves between sites, of the spectators too, are taken to be faster than the step.", "known_errors": ["Against 15 barriers of small molecules on Ru, Rh, Ir and NiAl, derived from measurements (three are those of functionals that match molecular beams, one of them RPBE), the mean absolute error was 0.41 eV (46% of the mean size) in rev-vdW-DF2, 0.50 (55%) in r²SCAN+rVV10, 0.35 (39%) in optB88-vdW and 0.16 (18%) in RPBE. On average rev-vdW-DF2 put the 7 from the gas 0.56 eV (77%) too low, the 5 splittings on the surface 0.29 eV (31%) too low and the 3 recombinations 0.28 eV (22%) too high. In rev-vdW-DF2, 29 differences between them of over 0.2 eV (0.87 on average) were 58% off, and 86% had the right sign. So rev-vdW-DF2 missed our pass mark (0.2 eV and 25%, with differences under 50% off and 85% right in sign). RPBE met it. Trends between faces are barely tested. No measured case had a halogen, a precursor or a large ligand, or was on Mo or a silicide.", "In all 26 whole reactions that were checked against tabulated enthalpies (of metal halides, carbonyls and RuO₄), all four methods put the way from the gaseous precursor to the film too far uphill, by a mean 1.6 to 1.9 eV a molecule (47% to 57% of the mean size). Their spread doesn't show this error, and how it's shared among the steps is unknown.", "That check is of clean faces. Among spectators only two values were checked, water's binding among O on Ru and CO's barrier to burning among O on Rh (with 0.44 of a layer, against the measured 0.5), and the mean absolute error was 0.18 eV (20% of the mean size) in rev-vdW-DF2, 0.33 (37%) in r²SCAN+rVV10, 0.18 (21%) in optB88-vdW and 0.27 (30%) in RPBE. These are too few for a pass.", "A lower arrangement may exist. A fragment that is no step's reactant has seldom had such a start.", "Of 161 random states and tops on covered faces, a search twice as long from another seed found one lower by over 0.1 eV for 29 (18%), by 1.12 eV at most, and only a higher one for 25. It found one for 1 of the 2 that had none.", "In 14 random cases with no spin in the narrower cells, VASP's r²SCAN+rVV10 gave the saddles' heights over their two ends within 0.008 eV of this program's on average (1.0% of their mean size), and 0.04 eV at worst."], "outcome": "The top is a saddle that was converged on DFT's forces, with a negative curvature along its mode. DFT relaxations from its two sides gave the structures before and after it. Those could stop at 0.05 eV/Å, so either may be a shelf and no true minimum.", "top_above_the_reactants_eV": {"covered": {"r²SCAN+rVV10": 1.0, "optB88-vdW": 0.97, "RPBE": 1.8}}, "top_above_the_free_molecule_eV": {"covered": {"r²SCAN+rVV10": -0.34, "optB88-vdW": -0.46, "RPBE": 1.89, "signs": "differ, but only by RPBE's"}}, "rates": {"about": "By transition-state theory, at kT/h over the highest in free energy of the top and the two sides, with no tunnelling, diffusion or count of equivalent paths. Where two fragments meet, a constant is per site, and is to be multiplied by both coverages. The adsorbate's atoms vibrate harmonically on a rigid slab, with imaginary modes and those under 50 cm⁻¹ raised to that, which understates the entropy of what is loosely bound. They leave out the layer's own vibrations and the entropy of its arrangements. The products apart have no energy here, so no rise to them is counted.", "°C": [200, 300, 400], "forward": {"rev-vdW-DF2_zero_point_change_to_the_top_eV": -0.06, "rev-vdW-DF2_prefactor_over_the_top_at_300_°C_per_s": "6.3e+12", "log10_rate_constant_per_s": {"rev-vdW-DF2": [1.6, 3.6, 5.0], "r²SCAN+rVV10": [2.8, 4.6, 5.9], "optB88-vdW": [3.1, 4.9, 6.1], "RPBE": [-5.8, -2.5, -0.2], "range": [8.9, 7.4, 6.3], "range_without_RPBE": [1.5, 1.3, 1.1]}}, "from_the_gas": {"about": "Of an ideal gas that is trapped at every collision, and then either leaves or takes this step, on 15 sites a nm². It assumes a free way to where the path begins, which may be a ready hole in the layer, so the real chance may be orders of magnitude lower.", "collisions_per_site_and_s_at_10_Pa": [5000.0, 4500.0, 4200.0], "log10_chance_per_collision_if_the_way_in_is_free": {"rev-vdW-DF2": [-3.9, -3.9, -3.8], "r²SCAN+rVV10": [-0.9, -1.4, -1.6], "optB88-vdW": [-0.1, -0.5, -0.8], "RPBE": [-24.6, -20.9, -18.3], "range": [24.5, 20.4, 17.5], "range_without_RPBE": [3.8, 3.4, 3.0]}}}, "in_rev-vdW-DF2": {"apart": {"Rh(MeCp)(chd)*": "no bond to the slab"}, "along_the_path": {"before": {"eV_against_the_top_on_the_structures_mesh": -0.53, "parting_Rh1–C11_Å": 2.18, "bonded": "Rh to 2 Rh; Rh to a spectator's O (×2)"}, "top": {"eV_against_the_top_on_the_structures_mesh": 0.0, "parting_Rh1–C11_Å": 3.04, "bonded": "Rh to 2 Rh; Rh to a spectator's O (×2)"}, "after": {"eV_against_the_top_on_the_structures_mesh": -0.76, "parting_Rh1–C11_Å": 3.98, "bonded": "Rh to 2 Rh; C to 1 Rh (×2); Rh to a spectator's O (×2)"}}, "at_the_top": {"bonds_to_the_slab_Å": {"Rh1–Rh(s)": [2.9, 2.93]}, "own_bonds_Å": {"C2–C6": 1.48, "C6–C7": 1.49, "C7–C9": 1.38, "C9–C11": 1.43, "C6–C13": 1.39, "C11–C13": 1.43, "Rh1–C15": 2.12, "Rh1–C17": 2.11, "C15–C17": 1.44, "Rh1–C19": 2.16, "C17–C19": 1.42, "C19–C21": 1.52, "C21–C24": 1.54, "Rh1–C27": 2.16, "C15–C27": 1.42, "C24–C27": 1.51}, "bader_charge_e": 1.02, "bader_charges_e": {"Rh1": 0.66, "C2": 0.02, "C6": -0.01, "C7": -0.01, "C9": -0.04, "C11": -0.05, "C13": -0.04, "C15": -0.07, "C17": -0.07, "C19": -0.07, "C21": 0.05, "C24": 0.05, "C27": -0.07}, "work_function_eV": {"the_layer_alone": 6.37, "with_it": 4.78}, "moment_of_the_cell_μB": 0.54, "wavenumbers_cm-1": "64i 45i 29 44 52 65 77 80 95 123 127 138 164 208 252 267 322 342 356 452 513 529 534 558 576 585 667 693 736 776 791 814 822 825 860 867 876 924 937 939 955 984 989 998 1003 1007 1050 1051 1110 1126 1148 1160 1215 1227 1254 1263 1288 1300 1322 1345 1389 1395 1403 1412 1415 1423 1453 1461 1494 2895 2915 2926 2935 2966 2983 3026 3044 3048 3077 3117 3129 3136 3145 3154", "to_the_nearest_spectators_Å": ["Rh1–O(l) 2.08", "Rh1–O(l) 2.14", "H16–O(l) 2.16"], "structure_Å": "Rh1 0.00 0.00 2.47; C2 4.50 -4.02 3.53; H3 5.20 -4.19 4.37; H4 3.69 -4.76 3.59; H5 5.09 -4.21 2.62; C6 3.98 -2.63 3.55; C7 4.81 -1.40 3.51; H8 5.90 -1.40 3.52; C9 3.99 -0.30 3.55; H10 4.28 0.74 3.56; C11 2.65 -0.80 3.72; H12 1.81 -0.18 4.01; C13 2.66 -2.23 3.65; H14 1.79 -2.88 3.71; C15 -1.87 0.09 3.46; H16 -2.76 -0.22 2.91; C17 -1.33 1.41 3.30; H18 -1.81 2.13 2.64; C19 -0.06 1.62 3.90; H20 0.49 2.52 3.61; C21 0.20 1.07 5.29; H22 1.28 1.15 5.52; H23 -0.31 1.72 6.01; C24 -0.29 -0.39 5.41; H25 0.56 -1.07 5.58; H26 -0.95 -0.51 6.28; C27 -1.04 -0.82 4.17; H28 -1.28 -1.88 4.09; Rh(s) -1.08 -1.09 -0.03; Rh(s) 0.23 1.31 -0.10; O(l) 1.55 0.53 1.19; O(l) 0.34 -1.73 1.26; O(l) -3.69 0.57 1.13"}}, "notes": ["Rh(MeCp)(chd)* is bound differently on the clean face (C to 1 Rh (×4)), so the two faces' values are of unlike states.", "The clean face's top is no saddle."], "doubts": ["The barrier to getting through the layer from the gas has no estimate here, and may be what limits this step.", "Some of these results are doubtful; see the notes after them."], "notes_on_the_results": {"doubts": ["Rh(MeCp)(chd)* has no bond to the surface, but a Bader charge of +0.54 e in rev-vdW-DF2. The energy of such a transfer of charge depends on the cell's area, and these functionals tend to overstate it.", "The top has a moment, but r²SCAN+rVV10 would make the whole slab a magnet. So that method ran without spin, and its energy includes rev-vdW-DF2's change with spin, of -0.02 eV."]}, "run_times": ["a search for a fragment's layers with the learned potential PET-MAD (133 atoms): 1,316 s on 16 vCPUs (AMD EPYC).", "anneals by molecular dynamics, and relaxations with a learned potential, and not DFT (112 atoms): 91 s on one shared H100.", "relaxations with a learned potential, and not DFT (112 atoms): 1 s on one shared H100.", "rev-vdW-DF2 relaxation of a slab in our DFT code, 4 runs (112 atoms): 83 to 113 s each on 16 vCPUs (AMD EPYC).", "rev-vdW-DF2 single point on a slab in our DFT code, with a search for lower electronic states, 5 runs (112 to 140 atoms): 72 to 2,876 s each on 16 vCPUs (AMD EPYC, Intel Xeon).", "a search for a fragment's poses with the learned potential PET-MAD (128 atoms): 1,132 s on 16 vCPUs (AMD EPYC).", "a search for a step's saddles with the learned potential PET-MAD, 2 runs (128 to 140 atoms): 2,996 to 9,424 s each on 16 vCPUs (AMD EPYC, Intel Xeon).", "a search for a fragment's poses among spectators with the learned potential PET-MAD (140 atoms): 518 s on 16 vCPUs (Intel Xeon).", "rev-vdW-DF2 search for a saddle and its ends in our DFT code, with the learned potential PET-MAD choosing the steps, 2 runs (140 atoms): 2,805 to 13,716 s each on 16 vCPUs (Intel Xeon).", "r²SCAN+rVV10 single point on a slab in our DFT code, with a search for lower electronic states, 2 runs (112 to 140 atoms): 408 to 533 s each on 16 vCPUs (AMD EPYC).", "optB88-vdW single point on a slab in our DFT code, with a search for lower electronic states (112 atoms): 104 s on 16 vCPUs (AMD EPYC).", "RPBE single point on a slab in our DFT code, with a search for lower electronic states (112 atoms): 100 s on 16 vCPUs (AMD EPYC).", "rev-vdW-DF2 relaxation of a held top in our DFT code, with the learned potential PET-MAD choosing the steps (140 atoms): 217 s on 16 vCPUs (AMD EPYC).", "optB88-vdW single point on a slab in our DFT code, with a search for lower electronic states (140 atoms): 828 s on 32 vCPUs (Intel Xeon).", "RPBE single point on a slab in our DFT code, with a search for lower electronic states (140 atoms): 439 s on 32 vCPUs (AMD EPYC).", "rev-vdW-DF2 force constants of an adsorbate by finite differences in our DFT code, 5 runs (140 atoms): 1,725 to 5,381 s each on 16 vCPUs (AMD EPYC, Intel Xeon)."]}